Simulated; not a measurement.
{"material": "amorphous Mg₀.₇Al₀.₃O₁.₁₅ on GaN", "family": "amorphous insulators on GaN and silicon carbide", "design": {"channel": "GaN", "host": "Mg", "guest": "Al", "share": 0.3, "nitrogen": 0}, "what": "one cell of amorphous Mg₀.₇Al₀.₃O₁.₁₅", "formula": "Al18Mg42O69", "method": "Quenched from the melt with the learned potential PET-MAD, which also gave the vibrations, and relaxed with its cell in r²SCAN (our DFT code). The gap with vibrations is from one snapshot, so its difference from the gap at rest is noisy. A gap is at Γ. It passes over one filled level for every 20 anions, and up to as many empty ones that are spread over fewer than ten atoms. The optical permittivity is from r²SCAN in VASP.", "check_against_measurements": {"summary": "Barriers for holes were compared with 18 photoemission values from three groups, mostly of simple oxides on GaN. A change of insulator within one group's values was 0.63 eV off, against 1.03 eV for predicting no change, but among the metal oxides alone it was hardly better than predicting no change. Barriers for electrons failed the same check (1.6 eV off, no better than no change), and oxynitrides, the interface's own dipole and the other properties are unchecked.", "properties": {"barrier for holes": {"bar": "missed, with an error in a change of 0.63 eV, where 0.5 was allowed and predicting no change gives 1.03", "least_change_taken_as_resolved": "0.65 eV"}}, "failed": {"barrier for electrons": "an error in a change of 1.63 eV, against a bar of 0.50 and 1.60 for predicting no change"}}, "known_limit": "Against 12 measured cases on GaN and SiC, ten of this method's conduction edges were within about 0.8 eV, as often high as low. MgO's was about 3 eV too low, and that of an oxide of Al and Ti 1.5 eV too high. So a change in the barrier for electrons between insulators was no better than predicting none.", "caveats": ["By our own rule, a cell is partly crystallised if its cations' strongest Bragg peak is over half a perfect crystal's. Glassy ones have 0.15 to 0.4 of it, and some lie between.", "The hybrid's gaps of these glasses can miss those of real films by about 2 eV either way. Silica's is 9.9 eV against a measured 8.9 (Afanas'ev and Stesmans, 2000), and MgO's barriers on GaN are 2.3 eV for holes and 0.1 for electrons, against a measured 1.2 and 2.8 (Supardan and colleagues, 2019)."], "quench_ps": 15.0, "partly_crystallised": false, "density_g_cm3": 2.893, "optical_permittivity_zz": 2.737, "gap_ev": {"r2scan": 3.646, "hse06": 4.65, "dielectric_dependent_pbe0": 6.488, "dielectric_dependent_pbe0_with_vibrations": 6.457}, "cations": {"Al": {"anions_around": 4.111, "median_bond_angstrom": 1.776}, "Mg": {"anions_around": 4.667, "median_bond_angstrom": 2.026}}, "largest_force_left_ev_angstrom": 0.062, "structure_from_learned_potential": {"lattice_angstrom": [[11.436, 0.0, 0.0], [0.0, 11.436, 0.0], [0.0, 0.0, 11.436]], "sites_fractional": [["O", 0.3293, 0.1908, 0.3695], ["Mg", 0.3278, 0.5886, 0.3705], ["Mg", 0.3883, 0.473, 0.6245], ["O", 0.8394, 0.0549, 0.1196], ["O", 0.1654, 0.4462, 0.1446], ["Al", 0.8883, 0.3378, 0.4025], ["Mg", 0.7892, 0.1289, 0.4597], ["Al", 0.9931, 0.0997, 0.133], ["O", 0.4316, 0.5291, 0.7922], ["O", 0.2901, 0.7218, 0.8114], ["Mg", 0.868, 0.8703, 0.4981], ["Al", 0.0242, 0.1303, 0.5573], ["Mg", 0.7437, 0.7361, 0.7173], ["O", 0.3092, 0.8963, 0.6138], ["O", 0.9915, 0.2464, 0.0919], ["O", 0.7474, 0.3801, 0.6916], ["O", 0.9531, 0.8512, 0.8501], ["Mg", 0.7609, 0.9682, 0.2447], ["Mg", 0.4124, 0.7028, 0.0871], ["O", 0.658, 0.0587, 0.3509], ["Al", 0.072, 0.4618, 0.2675], ["O", 0.4466, 0.8366, 0.9354], ["O", 0.6239, 0.8699, 0.1998], ["O", 0.9267, 0.7058, 0.482], ["O", 0.2045, 0.4318, 0.7716], ["Mg", 0.5943, 0.2874, 0.6379], ["Mg", 0.9002, 0.9485, 0.9825], ["O", 0.8365, 0.068, 0.8438], ["Mg", 0.0372, 0.5026, 0.797], ["Mg", 0.6972, 0.0369, 0.7233], ["O", 0.1521, 0.5567, 0.3685], ["O", 0.8094, 0.566, 0.0105], ["O", 0.2051, 0.9315, 0.8527], ["Mg", 0.0477, 0.969, 0.3654], ["Mg", 0.9209, 0.3464, 0.6569], ["O", 0.8932, 0.6425, 0.7528], ["Mg", 0.5167, 0.9545, 0.3026], ["O", 0.3462, 0.9668, 0.2637], ["O", 0.8007, 0.8994, 0.6628], ["Al", 0.1704, 0.2807, 0.7591], ["Mg", 0.0685, 0.7049, 0.3663], ["O", 0.946, 0.3611, 0.825], ["Mg", 0.2697, 0.7302, 0.632], ["Mg", 0.2731, 0.2017, 0.5406], ["O", 0.5139, 0.0051, 0.7334], ["O", 0.1295, 0.2328, 0.8963], ["O", 0.0309, 0.6894, 0.1927], ["Mg", 0.6441, 0.2095, 0.27], ["Mg", 0.1011, 0.7754, 0.8104], ["Mg", 0.6102, 0.7061, 0.2425], ["O", 0.677, 0.14, 0.5908], ["Al", 0.4882, 0.4106, 0.8712], ["Mg", 0.1981, 0.0818, 0.948], ["Al", 0.3957, 0.3254, 0.388], ["O", 0.0403, 0.0372, 0.0033], ["Al", 0.9756, 0.6446, 0.6193], ["O", 0.7146, 0.6331, 0.5859], ["O", 0.9293, 0.0252, 0.4753], ["Mg", 0.2504, 0.1142, 0.2436], ["O", 0.8099, 0.2427, 0.3095], ["O", 0.1011, 0.2663, 0.6191], ["O", 0.2653, 0.1815, 0.0904], ["O", 0.4439, 0.1901, 0.5971], ["Mg", 0.1449, 0.2994, 0.0549], ["O", 0.1016, 0.7287, 0.6468], ["Mg", 0.9072, 0.6926, 0.9235], ["O", 0.5068, 0.2813, 0.7922], ["Al", 0.9142, 0.9641, 0.7546], ["Al", 0.2747, 0.8342, 0.2317], ["O", 0.0097, 0.4948, 0.6137], ["Mg", 0.5429, 0.1208, 0.4789], ["Al", 0.2911, 0.8312, 0.9251], ["O", 0.6412, 0.9786, 0.9428], ["O", 0.0387, 0.3594, 0.3779], ["Mg", 0.6189, 0.3477, 0.0569], ["O", 0.0799, 0.6297, 0.9148], ["O", 0.5828, 0.1858, 0.113], ["O", 0.0254, 0.0432, 0.6902], ["O", 0.7854, 0.4501, 0.4507], ["O", 0.4067, 0.0922, 0.9058], ["O", 0.8385, 0.8055, 0.057], ["O", 0.7887, 0.6602, 0.2461], ["O", 0.3145, 0.5822, 0.0265], ["O", 0.904, 0.2404, 0.5259], ["O", 0.6281, 0.4605, 0.9155], ["Mg", 0.3426, 0.45, 0.1301], ["Mg", 0.2719, 0.5588, 0.864], ["O", 0.0855, 0.0734, 0.2473], ["Mg", 0.7144, 0.1185, 0.011], ["Mg", 0.1312, 0.4215, 0.5105], ["Mg", 0.9547, 0.2093, 0.9159], ["O", 0.254, 0.807, 0.0757], ["O", 0.5284, 0.7757, 0.6575], ["O", 0.3759, 0.7174, 0.256], ["Mg", 0.1486, 0.6273, 0.0758], ["Mg", 0.4255, 0.1947, 0.0419], ["O", 0.5488, 0.2869, 0.3883], ["O", 0.1631, 0.0631, 0.5044], ["O", 0.5559, 0.4545, 0.5714], ["O", 0.3043, 0.3772, 0.5076], ["O", 0.6019, 0.619, 0.3817], ["Mg", 0.7799, 0.6244, 0.4197], ["O", 0.6873, 0.4313, 0.1894], ["Mg", 0.2923, 0.9557, 0.445], ["Mg", 0.54, 0.6478, 0.538], ["Al", 0.5014, 0.9739, 0.8891], ["Al", 0.803, 0.5319, 0.163], ["O", 0.7715, 0.2804, 0.9945], ["O", 0.5807, 0.6639, 0.0786], ["Mg", 0.5949, 0.4512, 0.3448], ["O", 0.4752, 0.9577, 0.4718], ["Al", 0.8963, 0.7626, 0.194], ["O", 0.1732, 0.8419, 0.3536], ["Al", 0.4635, 0.907, 0.6163], ["Al", 0.4228, 0.1548, 0.7494], ["Mg", 0.4824, 0.7033, 0.806], ["Al", 0.7076, 0.4806, 0.5861], ["O", 0.2687, 0.1596, 0.7265], ["O", 0.3645, 0.624, 0.5379], ["O", 0.8938, 0.8704, 0.3061], ["O", 0.6569, 0.7129, 0.8659], ["O", 0.4073, 0.4486, 0.2917], ["Al", 0.6641, 0.5994, 0.967], ["O", 0.4423, 0.3657, 0.0134], ["Mg", 0.7834, 0.3932, 0.8634], ["O", 0.9237, 0.4567, 0.2135], ["Mg", 0.6586, 0.8296, 0.0296], ["Mg", 0.8511, 0.306, 0.1526], ["Mg", 0.1932, 0.0017, 0.6892]]}, "structure_after_r2scan": {"lattice_angstrom": [[11.227, 0.167, 0.055], [0.167, 11.744, -0.134], [0.055, -0.134, 11.367]], "sites_fractional": [["O", 0.335, 0.1955, 0.3661], ["Mg", 0.3306, 0.588, 0.3722], ["Mg", 0.3839, 0.4742, 0.6287], ["O", 0.8366, 0.0547, 0.1218], ["O", 0.1659, 0.4418, 0.1466], ["Al", 0.89, 0.3326, 0.402], ["Mg", 0.7939, 0.1278, 0.4516], ["Al", 0.9886, 0.1036, 0.1328], ["O", 0.431, 0.5342, 0.7964], ["O", 0.2847, 0.7263, 0.8176], ["Mg", 0.8701, 0.8698, 0.4964], ["Al", 0.0266, 0.126, 0.5576], ["Mg", 0.7394, 0.7379, 0.7138], ["O", 0.3101, 0.8942, 0.6159], ["O", 0.992, 0.2475, 0.1015], ["O", 0.7502, 0.3762, 0.6857], ["O", 0.9556, 0.8539, 0.8514], ["Mg", 0.7552, 0.962, 0.2359], ["Mg", 0.4024, 0.6975, 0.0889], ["O", 0.6557, 0.0589, 0.3446], ["Al", 0.0725, 0.4593, 0.2717], ["O", 0.4512, 0.8438, 0.925], ["O", 0.6182, 0.8627, 0.2034], ["O", 0.924, 0.7043, 0.4809], ["O", 0.2067, 0.4328, 0.7705], ["Mg", 0.595, 0.2887, 0.6292], ["Mg", 0.8981, 0.949, 0.9855], ["O", 0.8259, 0.0655, 0.8404], ["Mg", 0.0306, 0.503, 0.796], ["Mg", 0.7005, 0.0396, 0.7107], ["O", 0.1516, 0.5541, 0.3699], ["O", 0.8116, 0.5717, 0.0112], ["O", 0.2137, 0.9437, 0.8556], ["Mg", 0.0393, 0.9613, 0.3526], ["Mg", 0.9281, 0.3432, 0.653], ["O", 0.8938, 0.6487, 0.7526], ["Mg", 0.5148, 0.9545, 0.3052], ["O", 0.3423, 0.9634, 0.2735], ["O", 0.803, 0.8973, 0.6605], ["Al", 0.1705, 0.2855, 0.7627], ["Mg", 0.0692, 0.702, 0.3667], ["O", 0.9487, 0.3604, 0.823], ["Mg", 0.2715, 0.7339, 0.633], ["Mg", 0.2753, 0.2042, 0.5403], ["O", 0.5219, 0.0037, 0.7304], ["O", 0.1331, 0.2399, 0.9016], ["O", 0.0305, 0.689, 0.1938], ["Mg", 0.6448, 0.2053, 0.2678], ["Mg", 0.0994, 0.7663, 0.81], ["Mg", 0.5972, 0.704, 0.2453], ["O", 0.6814, 0.1414, 0.5836], ["Al", 0.487, 0.4145, 0.8706], ["Mg", 0.198, 0.0883, 0.9494], ["Al", 0.3984, 0.327, 0.3876], ["O", 0.032, 0.0509, 0.9937], ["Al", 0.9743, 0.643, 0.6168], ["O", 0.7152, 0.6258, 0.588], ["O", 0.9328, 0.0214, 0.4759], ["Mg", 0.25, 0.1118, 0.2484], ["O", 0.8112, 0.2431, 0.3058], ["O", 0.1003, 0.2663, 0.6224], ["O", 0.2668, 0.1763, 0.0945], ["O", 0.4459, 0.1898, 0.5973], ["Mg", 0.1471, 0.2965, 0.0628], ["O", 0.1023, 0.7221, 0.644], ["Mg", 0.9008, 0.6974, 0.9226], ["O", 0.5083, 0.2881, 0.7882], ["Al", 0.9152, 0.9637, 0.7557], ["Al", 0.2747, 0.8346, 0.2348], ["O", 0.0061, 0.4947, 0.6126], ["Mg", 0.5435, 0.1178, 0.4777], ["Al", 0.2938, 0.8408, 0.9262], ["O", 0.6419, 0.9752, 0.957], ["O", 0.0416, 0.3585, 0.3781], ["Mg", 0.6198, 0.3489, 0.0551], ["O", 0.0774, 0.6262, 0.9136], ["O", 0.5858, 0.1937, 0.1101], ["O", 0.0249, 0.0443, 0.6918], ["O", 0.7852, 0.447, 0.4466], ["O", 0.4183, 0.1016, 0.9027], ["O", 0.8373, 0.8085, 0.0596], ["O", 0.785, 0.662, 0.247], ["O", 0.306, 0.5803, 0.0313], ["O", 0.908, 0.2358, 0.5207], ["O", 0.6293, 0.4601, 0.9167], ["Mg", 0.3432, 0.4522, 0.1313], ["Mg", 0.2652, 0.5644, 0.8655], ["O", 0.0847, 0.0652, 0.242], ["Mg", 0.7165, 0.1189, 0.0044], ["Mg", 0.1329, 0.4225, 0.5113], ["Mg", 0.956, 0.2125, 0.9204], ["O", 0.2639, 0.8166, 0.0773], ["O", 0.5304, 0.7734, 0.6576], ["O", 0.3751, 0.716, 0.26], ["Mg", 0.1353, 0.6093, 0.0768], ["Mg", 0.4267, 0.2, 0.042], ["O", 0.5543, 0.2893, 0.3902], ["O", 0.1712, 0.0678, 0.5068], ["O", 0.5549, 0.4553, 0.5723], ["O", 0.3054, 0.3768, 0.5102], ["O", 0.5979, 0.6143, 0.3817], ["Mg", 0.7782, 0.6205, 0.4197], ["O", 0.6919, 0.4346, 0.1843], ["Mg", 0.2901, 0.9511, 0.4497], ["Mg", 0.5383, 0.6405, 0.5415], ["Al", 0.5074, 0.9777, 0.8874], ["Al", 0.8041, 0.5362, 0.1619], ["O", 0.7764, 0.2771, 0.9891], ["O", 0.5735, 0.6624, 0.0766], ["Mg", 0.601, 0.4484, 0.3456], ["O", 0.4802, 0.9567, 0.4759], ["Al", 0.892, 0.7604, 0.1957], ["O", 0.1687, 0.8388, 0.3558], ["Al", 0.4674, 0.9048, 0.6183], ["Al", 0.427, 0.1611, 0.7505], ["Mg", 0.4831, 0.7056, 0.8077], ["Al", 0.709, 0.4779, 0.5859], ["O", 0.2704, 0.1635, 0.7299], ["O", 0.3619, 0.6207, 0.5415], ["O", 0.8882, 0.869, 0.3072], ["O", 0.6588, 0.7089, 0.8668], ["O", 0.4084, 0.447, 0.2928], ["Al", 0.6637, 0.5974, 0.9654], ["O", 0.4404, 0.3668, 0.0114], ["Mg", 0.7803, 0.3831, 0.8567], ["O", 0.9262, 0.4612, 0.213], ["Mg", 0.6495, 0.8254, 0.0301], ["Mg", 0.8472, 0.3154, 0.1527], ["Mg", 0.1983, 0.0087, 0.6948]]}, "run_times": ["r²SCAN and HSE06 on the channel's crystal in our DFT code (4 atoms): 11 s on 16 vCPUs (Intel Xeon).", "melt, quench and vibrations of the glass with PET-MAD, 6 runs (129 atoms): 3,215 to 3,412 s each on 4 vCPUs (AMD EPYC).", "r²SCAN relaxation of the glass in our DFT code, 6 runs (129 atoms): 93 to 545 s each on 16 vCPUs (AMD EPYC, Intel Xeon).", "levels of the glass in our DFT code, once with HSE06 and twice with dielectric-dependent PBE0, 6 runs (129 atoms): 276 to 616 s each on 16 vCPUs (AMD EPYC, Intel Xeon).", "melt and quench of the insulator on the channel with PET-MAD, 10 runs (306 atoms): 802 to 1,807 s each on 16 vCPUs (AMD EPYC, Intel Xeon).", "r²SCAN relaxation of the stack in our DFT code, 10 runs (396 atoms): 288 to 1,041 s each on 16 vCPUs (AMD EPYC, Intel Xeon)."]}